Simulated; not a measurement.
{"formula": "Cs2KGaSb2", "space_group": "Ibam", "property": "electric field gradients and quadrupole couplings", "method": {"name": "r²SCAN+rVV10", "program": "dft", "known_error": "In our tests on 74 crystals, 83 quadrupole couplings of various elements lay typically 10% from the measured ones, and within 25% four times in five, though small ones can be far off."}, "notes": ["The gradients are for atoms at rest. Vzz is the tensor's principal value of largest size. A coupling is the size of eQVzz/h, for the isotope's tabulated quadrupole moment Q (Stone, IAEA, INDC(NDS)-0833, 2021).", "Spin–orbit coupling is left out, which can move the gradients at and beside Sb. In our tests it moved some heavy elements' by next to nothing, and Bi's in Bi₂Se₃ by over half.", "The remaining notes are on the crystal's structure and ground state.", "Without spin–orbit coupling, a narrow gap in r²SCAN+rVV10 of a compound of Sb, Te, Hg or Tl can be too wide as well as too narrow."], "caution": "Some of these results are doubtful; see the notes after them.", "structure": {"cell": {"a": 8.013, "b": 16.311, "c": 7.358}, "sites": [["Cs", "8j", 0.2473, 0.3305, 0], ["K", "4a", 0, 0, 0.25], ["Ga", "4b", 0.5, 0, 0.25], ["Sb", "8j", 0.1836, 0.5883, 0]], "relaxed_in": "r²SCAN+rVV10", "starting_structure": "a calculated one from the Open Quantum Materials Database"}, "values": {"sites": {"Cs": {"Vzz_1e21_V_per_m2": -8.39, "asymmetry": 0.41, "isotope": "133Cs", "quadrupole_coupling_size_MHz": 0.696, "highest_NQR_line_MHz": 0.146}, "K": {"Vzz_1e21_V_per_m2": 2.63, "asymmetry": 0.88, "isotope": "39K", "quadrupole_coupling_size_MHz": 3.83, "highest_NQR_line_MHz": 2.15}, "Ga": {"Vzz_1e21_V_per_m2": -0.56, "asymmetry": 0.84, "isotope": "69Ga", "quadrupole_coupling_size_MHz": 2.32, "highest_NQR_line_MHz": 1.29}, "Sb": {"Vzz_1e21_V_per_m2": -26.3, "asymmetry": 0.35, "Vzz_axis": "at 90° to its shortest bond (to Ga)", "isotope": "121Sb", "quadrupole_coupling_size_MHz": 345, "highest_NQR_line_MHz": 101}}}, "ground_state": {"method": "r²SCAN+rVV10", "program": "dft", "energy_above_hull_meV_per_atom": 1, "magnetic_order": "none"}, "notes_on_the_results": {"notes": ["By Löwdin's projections, Sb's p orbital along the axis of Vzz holds 1.52 electrons, and the two across it 1.17 each on average. These counts move charge from anions to cations, so they compare only between sites with like neighbours, and to about 0.03 electron. In our tests such counts followed large changes of a gradient, but not always those of about 10%.", "Where the asymmetry is near 1, Vzz's sign and axis say little."]}, "run_times": {"this_property": ["r²SCAN+rVV10 single point with electric field gradients (12 atoms, 75 k-points): 43 s on 4 vCPUs (Intel Xeon).", "r²SCAN+rVV10 single point (12 atoms, 75 k-points): 56 s on 4 vCPUs (Intel Xeon).", "Together these used 6.6 vCPU-minutes."]}}